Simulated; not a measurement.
{"formula": "MgCd3Te4", "space_group": "Amm2", "property": "point defect", "of": {"defect": "Cd on Te's site", "site": ["Te", "4d", 0, 0.247, 0.8752]}, "method": {"name": "DD-RSH-CAM supercell at one k-point, with the atoms held where r²SCAN+rVV10 left them after a search in PBEsol, and corrected for its size", "program": "VASP 6.6.1, with our DFT code for the band gap and the permittivities, and pydefect 0.10.1 for the correction", "known_error": "This sort of defect wasn't checked systematically, but donors' levels deeper than 0.1 eV were 0.4 eV from measured ones on average, and anion vacancies' 0.2 eV."}, "notes": ["Only the nearest neighbours are listed, so longer bonds may be left out.", "The remaining notes are on the crystal's structure and ground state.", "The gap in r²SCAN+rVV10 is typically 20 to 30% too narrow, by our tests.", "With spin–orbit coupling a gap in r²SCAN+rVV10 is usually too narrow, so it needn't be nearer the real one than the gap without."], "caution": "Some of these results are doubtful; see the notes after them.", "values": {"host_band_gap_eV": 2.38, "stable_charges": [2, 0, -1], "further_charges_may_be_stable": true, "transition_levels": [{"charges": "+2/0", "above_valence_band_eV": 1.4, "below_conduction_band_eV": 0.99}, {"charges": "0/-1", "above_valence_band_eV": 2.1, "below_conduction_band_eV": 0.29}]}, "structure": {"cell": {"a": 4.596, "b": 9.184, "c": 12.992}, "sites": [["Mg", "2a", 0, 0, 0], ["Cd", "2a", 0, 0, 0.498], ["Cd", "4e", 0.5, 0.2488, 0.249], ["Te", "2b", 0.5, 0, 0.1212], ["Te", "2b", 0.5, 0, 0.6239], ["Te", "4d", 0, 0.247, 0.8752]], "relaxed_in": "r²SCAN+rVV10", "starting_structure": "a calculated one, made by putting other elements into a structure from the Materials Project or the Crystallography Open Database and relaxing it with the learned potential PET-OMat"}, "ground_state": {"method": "r²SCAN+rVV10", "program": "our DFT code", "energy_above_hull_meV_per_atom": 2, "magnetic_order": "none"}, "notes_on_the_results": {"notes": ["Charges from +2 to −4 were calculated, in a supercell of 48 atoms whose images lie 12.2 Å apart. There, at one mean-value k-point, away from Γ, VASP relaxed 22 defect structures with PBEsol, and then, with r²SCAN+rVV10, the best at each charge that the defect held. A relaxation stops, often at its first step in the second functional, once it is predicted to gain under 4 meV more in the first or 8 meV in the second, and that gain is counted. One that runs out of steps may have up to 50 meV left. The size correction (after Kumagai and Oba) uses a static permittivity of 9.5. Of three sites it is on the one that is lowest at a charge of −4, by 0.34 and 0.57 eV in PBEsol. Its other charges were started only there, and on another site its levels may differ.", "VASP then ran DD-RSH-CAM on five of the defect's structures and on the perfect cell, with the atoms held. Those are the states that were stable in r²SCAN or might become so, and the hybrid hasn't tested any other charge. The valence-band top is the perfect cell's highest level, moved by r²SCAN's step from its k-point to the true top, and the gap of 2.4 eV is DD-RSH-CAM's by our DFT code. These values leave out spin–orbit coupling, which narrows the ground state's gap by 0.25 eV. DD-RSH-CAM's share of exact exchange falls from 100% at short range to 15% at long range, which is the inverse of the crystal's electronic permittivity, and is half way between at 0.4 Å.", "As the Fermi level rises through the gap, the defect's charge seems to go from +2 to 0, then −1. (+2/0) lies 1.40 eV above the valence-band top and 0.99 eV below the conduction-band bottom. It takes more than one electron at once, but there the charge +1 lies 0.03 eV higher, so near that a negative U isn't shown. (0/−1) lies 2.10 eV above the valence-band top and 0.29 eV below the conduction-band bottom.", "Counting from the valence-band top, the study from r²SCAN+rVV10's energies, in HSE06's gap of 1.9 eV, has (+2/0) at 0.97 eV; (0/−1) at 1.77 eV. That puts (+2/0) 0.94 eV and (0/−1) 0.14 eV below HSE06's conduction-band bottom.", "At a charge of −1, with one unpaired electron and 55% of the atoms' spin on two Cd and one Mg, it has 3 Cd at 2.72 to 2.89 Å and 1 Mg at 2.76 Å, where Te had 1 Mg at 2.79 Å and 3 Cd at 2.82 Å, and lies 0.4 Å off the site, and 2 Cd atoms have moved 1.0 Å off their sites. At a charge of 0, it has 3 Cd at 2.73 to 2.86 Å and 1 Mg at 2.98 Å, where Te had 1 Mg at 2.79 Å and 3 Cd at 2.82 Å, and 2 Cd atoms have moved 0.8 to 1.1 Å off their sites. At a charge of +2, it has 2 Cd at 3.04 to 3.11 Å, 1 Mg at 3.13 Å and 3 Te at 3.52 to 3.58 Å, where Te had 1 Mg at 2.79 Å and 3 Cd at 2.82 Å (of which 1 Cd is now 4.94 Å away), and lies 1.4 Å off the site.", "The study in r²SCAN has these doubts, which the hybrid hasn't tested. A separate search, for the crystal's doping limits, found this defect lower, with a formation energy at the valence-band top of 0.21 eV at a charge of +2, 1.21 eV at +1 and 3.80 eV at −1, though perhaps on another site. So a stable charge or a level may be missing or wrong here."]}, "run_times": {"this_property": ["Our DFT code, r²SCAN DFPT permittivity and Born charges with their ground state (8 atoms, 54 k-points, 250-point k-mesh for the density and further k-points of its own for the field's response): 83 s on 16 vCPUs (AMD EPYC).", "Our DFT code, RPA@r²SCAN dielectric matrix at one q-point with its ground state (8 atoms, 2 k-points, 1,144 empty bands, 150 eV screening cutoff): 20 s on 16 vCPUs (AMD EPYC).", "Our DFT code, DD-RSH-CAM single point (8 atoms, 45 k-points): 55 s on 16 vCPUs (AMD EPYC).", "Our DFT code, DD-RSH-CAM's screened stand-in single point with band energies (8 atoms, 45 k-points, bands at 1 k-point): 72 s on 16 vCPUs (AMD EPYC).", "Our DFT code, r²SCAN single point, 2 runs (8 atoms): 6 s (32 k-points) and 13 s (128 k-points) on 4 vCPUs (AMD EPYC).", "Our DFT code, r²SCAN single point with band energies, 3 runs (8 atoms): from 6 s (32 k-points, bands at 10 k-points) to 23 s (32 k-points, bands at 63 k-points) on 4 vCPUs, summing to 42 s.", "Our DFT code, HSE06 single point with band energies (8 atoms, 45 k-points, bands at 1 k-point): 48 s on 16 vCPUs (AMD EPYC).", "Our DFT code, r²SCAN DFPT Γ-point phonons, permittivity and Born charges with their ground state (8 atoms, 54 k-points, 250-point k-mesh for the density and further k-points of its own for the field's response): 3.9 min on 4 vCPUs (AMD EPYC 9R45).", "pydefect, finite-size charge corrections, 28 runs: 2 to 3 s each on 4 vCPUs, summing to 63 s.", "Its runs, timed or not, include those on the perfect crystal, and the semilocal search for the defect's structures."]}}